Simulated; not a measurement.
{"formula": "Ga2(SO4)(TeO3)(OH)2", "space_group": "P2_1/m", "property": "lattice thermal conductivity", "of": {"temperature_K": 300}, "method": {"name": "harmonic phonons by finite displacements in r²SCAN+rVV10", "program": "Our DFT code for the forces and phonopy 4.13 for the interpolation, with our own scripts for the force constants and sums", "known_error": "In our tests of r²SCAN, 11 of 136 crystals with a measured structure had an imaginary mode, and in 7 crystals whose lowest mode was at 20i to 73i cm⁻¹, VASP's lay within 9 cm⁻¹ of it."}, "notes": ["Wavevectors q are in the reciprocal axes of the conventional cell.", "The values leave out spin–orbit coupling.", "The remaining notes are on the crystal's structure and ground state.", "The gap in r²SCAN+rVV10 is typically 20 to 30% too narrow, by our tests."], "caution": "Some of these results are doubtful; see the notes after them.", "values": {"conductivity_W_per_m_K": null}, "structure": {"cell": {"a": 5.004, "b": 9.725, "c": 6.938, "beta": 93.86}, "sites": [["Ga", "4f", 0.2422, 0.0771, 0.4438], ["H", "4f", 0.167, -0.0378, 0.7772], ["Te", "2e", 0.8122, 0.25, 0.6955], ["S", "2e", 0.4624, 0.25, 0.0992], ["O", "2e", 0.0722, 0.25, 0.495], ["O", "2e", 0.3887, 0.25, 0.8906], ["O", "2e", 0.7522, 0.25, 0.1382], ["O", "4f", 0.0679, 0.0178, 0.6808], ["O", "4f", 0.3422, 0.1244, 0.1849], ["O", "4f", 0.4031, 0.6103, 0.433]], "relaxed_in": "r²SCAN+rVV10", "starting_structure": "a measured one from the Crystallography Open Database"}, "ground_state": {"method": "r²SCAN+rVV10", "program": "our DFT code", "energy_above_hull_meV_per_atom": 0, "magnetic_order": "none"}, "notes_on_the_results": {"notes": ["No conductivity was calculated, since the Boltzmann equation needs every phonon to be real.", "There are imaginary modes at 3 of the 8 wavevectors that were calculated. The lowest calculated mode is 37i cm⁻¹ at q = (1/2, 0, 1/2). It has 83% of its kinetic energy on O and 13% on Ga. O moves furthest. So the crystal would distort at 0 K, unless zero-point motion prevents it. Heat can make such a structure stable, which harmonic phonons can't show."]}, "run_times": {"this_property": ["Our DFT code, r²SCAN+rVV10 single point (30 atoms, 32 k-points): 30 s on 4 vCPUs (AMD EPYC).", "Our DFT code, r²SCAN+rVV10 single point, 217 runs: from 7 s (30 atoms, 32 k-points) to 24 s (60 atoms, 16 k-points) on 16 vCPUs (AMD EPYC), summing to 57 min.", "Our DFT code, r²SCAN DFPT permittivity and Born charges with their ground state (30 atoms, 36 k-points, further k-points of its own for the field's response): 21 s on 16 vCPUs (AMD EPYC).", "phonopy, phonon spectrum and thermal properties from given force constants (30 atoms): 12 s on 4 vCPUs (AMD EPYC).", "phonopy, phonon density of states from given force constants (30 atoms): 4 s on 4 vCPUs (AMD EPYC).", "Together these used 15 vCPU-hours."]}}